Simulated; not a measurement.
{"formula": "GaAl3As4", "space_group": "P-43m", "property": "point defect", "of": {"defect": "As on Ga's site"}, "method": {"name": "HSE06 supercell at one k-point, with the atoms held where r²SCAN left them after a search in PBEsol, and corrected for its size", "program": "VASP 6.6.1, with our DFT code for the band gap and the permittivities, and pydefect 0.10.1 for the correction", "known_error": "This sort of defect wasn't checked systematically, but donors' levels deeper than 0.1 eV were 0.3 eV from measured ones on average, and anion vacancies' 0.5 eV."}, "notes": ["Only the nearest neighbours are listed, so longer bonds may be left out.", "The remaining notes are on the crystal's structure and ground state.", "The gap in r²SCAN is typically 20 to 30% too narrow, by our tests."], "values": {"host_band_gap_eV": 1.9, "stable_charges": [2, 1, 0], "transition_levels": [{"charges": "+2/+1", "above_valence_band_eV": 0.65, "below_conduction_band_eV": 1.25}, {"charges": "+1/0", "above_valence_band_eV": 1.07, "below_conduction_band_eV": 0.83}]}, "structure": {"cell": {"a": 5.677}, "sites": [["Ga", "1a", 0, 0, 0], ["Al", "3c", 0, 0.5, 0.5], ["As", "4e", 0.2504, 0.2504, 0.2504]], "relaxed_in": "r²SCAN", "starting_structure": "an ordered model of a disordered alloy, made by putting other elements into a structure from the Materials Project or the Crystallography Open Database and relaxing it with the learned potential PET-OMat"}, "ground_state": {"method": "r²SCAN", "program": "our DFT code", "energy_above_hull_meV_per_atom": 3, "magnetic_order": "none"}, "notes_on_the_results": {"notes": ["Charges from +2 to −2 were calculated, in a supercell of 48 atoms whose images lie 9.8 Å apart. There, at one mean-value k-point, away from Γ, VASP relaxed 15 defect structures with PBEsol, and then, with r²SCAN, the best at each charge that the defect held. A relaxation stops, often at its first step in the second functional, once it is predicted to gain under 4 meV more in the first or 8 meV in the second, and that gain is counted. One that runs out of steps may have up to 50 meV left. The size correction (after Kumagai and Oba) uses a static permittivity of 11.0.", "VASP then ran HSE06 on five of the defect's structures and on the perfect cell, with the atoms held. Those are the states that were stable in r²SCAN or might become so, and the hybrid hasn't tested any other charge. The valence-band top is the perfect cell's highest level, moved by r²SCAN's step from its k-point to the true top, and the gap of 1.9 eV is HSE06's by our DFT code.", "As the Fermi level rises through the gap, the defect's charge goes from +2 to +1, then 0. (+2/+1) lies 0.65 eV above the valence-band top and 1.25 eV below the conduction-band bottom. (+1/0) lies 1.07 eV above the valence-band top and 0.83 eV below the conduction-band bottom. No negative state was found to be stable in the gap (though the crossing (0/−1) lies only 0.24 eV inside the conduction band).", "Counting from the valence-band top, the study from r²SCAN's energies, in the same gap, has (+2/+1) at 0.52 eV; (+1/0) at 0.98 eV.", "At a charge of +2, it has 4 As at 2.48 Å, where Ga had 4 As at 2.46 Å. At a charge of +1, with one unpaired electron and 77% of the atoms' spin on five As, it has 4 As at 2.54 Å, where Ga had 4 As at 2.46 Å. At a charge of 0, it has 4 As at 2.59 Å, where Ga had 4 As at 2.46 Å."]}, "run_times": {"this_property": ["Our DFT code, r²SCAN single point (8 atoms, 54 k-points): 6 s on 4 vCPUs (AMD EPYC).", "Our DFT code, HSE06 single point with band energies (8 atoms, 54 k-points, bands at 1 k-point): 14 s on 16 vCPUs (AMD EPYC).", "Our DFT code, r²SCAN single point with band energies (8 atoms, 5×5×5 k-mesh, bands at 4 k-points): 4 s on 4 vCPUs (AMD EPYC).", "Our DFT code, r²SCAN DFPT Γ-point phonons, permittivity and Born charges with their ground state (8 atoms, 5×5×5 k-mesh, 5×5×5 k-mesh for the density and further k-points of its own for the field's response): 24 s on 16 vCPUs (AMD EPYC).", "pydefect, finite-size charge corrections, 18 runs: 2 to 3 s each on 4 vCPUs (AMD EPYC), summing to 43 s.", "Its runs, timed or not, include those on the perfect crystal, and the semilocal search for the defect's structures."]}}